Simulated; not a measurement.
{"formula": "Y2MoRu3", "space_group": "R-3m", "property": "optical response and colour of a metal", "method": {"name": "r²SCAN", "program": "dft", "known_error": "In our tests on 21 metals, its reflectance near 633 nm missed the measured one by 4 percentage points in the median, but by 19 to 28 in copper, TiN and AuAl₂, and in an earlier test by 38 in VN."}, "notes": ["The spectrum is that of independent particles, without local fields or spin–orbit coupling. The free electrons' damping isn't calculated, but taken as 0.1 eV. The transitions between bands are smeared by 0.1 eV, and their lifetimes, which would smooth peaks and dips, are left out.", "A reflectance is a flat surface's at normal incidence, and the colour is that of its mirror reflection in daylight. They and ε are means over polarisations. The film is free-standing and has that mean ε, and the sunlight is AM1.5G. The sphere is far smaller than the wavelength, and a value for a range is a mean over photon energy.", "These are the figures of the magnetic order that is given, and can change much with that order. The plasma energy and colour can be far off if the moments are false.", "The lowest plasmon is taken as the first energy at which ε₁ rises through zero with an ε₂ under 2, or under 5 if that zero is sharp. The strongest peak of energy loss can lie far higher. Over 8 eV ε₁ often grazes zero, so the plasmon can be many eV wide, and another zero could have counted. Its energy hasn't been tested against measurement."], "caution": "The crystal's structure or ground state is in some doubt; see the notes after the results.", "values": {"unscreened_plasma_energy_of_free_electrons_eV": 4.7, "least_unscreened_plasma_energy_over_polarisations_eV": 4.35, "polarisation_of_plasmon_and_onset": "along c", "lowest_plasmon_eV": 10.84, "interband_onset_eV": null, "reflectance_percent": {"450 nm": 62, "550 nm": 63, "633 nm": 61, "650 nm": 61}, "permittivity_at_633_nm": {"ε1": -0.19, "ε2": 32}, "interband_ε2": {"0.5 eV": 75, "0.75 eV": 50, "1 eV": 38, "1.25 eV": 35, "1.5 eV": 36, "2 eV": 32, "3 eV": 19, "5 eV": 8.8}, "plasmonic_quality_−ε1/ε2_at_633_nm": 0.01, "colour_CIELAB": {"L*": 83, "a*": -1, "b*": 0, "C*": 1}, "sunlight_absorbed_by_an_opaque_piece_percent": 36, "daylight_through_a_10_nm_film_percent": 13, "width_of_hyperbolic_range_eV": 0.0, "absorption_of_a_small_sphere_in_water_um2_per_um3": {"400 to 700 nm": 10, "700 to 1350 nm": 3.8}, "mean_interband_ε2_from_800_to_2500_nm": 44}, "structure": {"cell": {"a": 5.607, "c": 12.022}, "sites": [["Y", "6c", 0, 0, 0.3718], ["Mo", "3a", 0, 0, 0], ["Ru", "9d", 0.5, 0, 0.5]], "relaxed_in": "r²SCAN", "starting_structure": "a calculated one from the Alexandria database"}, "ground_state": {"method": "r²SCAN", "program": "dft", "energy_above_hull_meV_per_atom": 0, "magnetic_order": "ferromagnetic", "kind_of_order_is_decided_in_this_method": false}, "notes_on_the_results": {"notes": ["The free electrons' plasma energy is 4.70 eV (4.4 across c and 5.3 along c). The plasmon is given for light polarised along c, where the crystal conducts best. That polarisation's ε₁ first rises through zero at 1.13 eV, but with an ε₂ of 45 that is too damped to count as a plasmon. The lowest zero that is sharp, or has little loss, is the plasmon at 10.84 eV.", "For light polarised along c, the ε₂ of the transitions between bands is already over 1 at 0.3 eV, the lowest energy that is looked at, so no onset is given. A clear window, in which it stays under 1 just above the plasmon, is looked for only where the plasmon lies under 5 eV.", "At 633 nm, by axis, ε is 0.25 + 28i across c and −1.1 + 41i along c. Depending on the polarisation, it reflects 59% across c and 65% along c, a contrast of 6 points.", "The absorption of a small sphere of it in water has no strong, clear peak between 0.5 and 5 eV, but rises to 61 μm² per μm³ by 5 eV. The sphere's plasmon needs ε₁ near −3.5 and a small ε₂.", "From 1.94 eV to 2.16 eV, ε₁ is negative for one polarisation and positive for another, and that is the widest of several such stretches. But to count as hyperbolic it has to be larger in size than ε₂ in both, and no such range is 0.05 eV wide. Within that stretch it comes nearest at 2.08 eV, where ε is 1.2 + 28i across c and −4.5 + 42i along c.", "The remaining notes are on the crystal's structure and ground state.", "The magnetic order is undecided, since the lowest states are too close to rank with confidence. DFT often gives a metal weak moments that the real one lacks, so this one's may not be real.", "The ground state leaves out spin–orbit coupling, which is strong on Ru, and can change or remove the moments, and with them the order and any gap."]}, "run_times": {"this_property": ["r²SCAN single point with independent-particle optics (6 atoms, 10×10×10 k-mesh, 108 bands, k·p interpolation between the k-points, spin-polarised): 2.8 min on 4 vCPUs (AMD EPYC)."]}}